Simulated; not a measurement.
{"formula": "SrBi2Nb2O9", "space_group": "Cmc2_1", "property": "the electronic and static permittivities, Born charges and optical vibrations at Γ", "method": {"name": "the dielectric response, starting from the crystal as relaxed in r²SCAN+D3", "program": "our DFT code", "run_in": "r²SCAN+D3", "as_run": ["Our DFT code calculated the response to a field and the vibrations at Γ by perturbation theory in r²SCAN+D3, for the relaxed crystal."], "by_quantity": ["birefringence: r²SCAN+D3, of the electrons alone, at long wavelengths; in size", "refractive index: r²SCAN+D3, of the electrons alone, at long wavelengths"], "in_general": "Perturbation theory gives the electronic permittivity and, except in most magnets, the Born charges. Where it can't take the ground state's functional, another stands in. Harmonic vibrations give the ions' part. Against measurements, r²SCAN's electronic permittivity was typically 5% off (HSE06's 2%), at worst 31% high or 66% low, and the top frequency 3%. Across 120 crystals, r²SCAN's static permittivity was typically 4% off below 20, and 21% above. Our DFT code gives the electrons' response and force constants. A repeat uses VASP. Our own scripts take slopes where runs give only forces or Berry phases, impose symmetry and sum rules, find the modes, and apply Gonze and Lee's formulas."}, "notes": ["Our DFT code calculated the response to a field and the vibrations at Γ by perturbation theory in r²SCAN+D3, for the relaxed crystal."], "caution": "Some of these results are doubtful; see the notes after them.", "structure": {"cell": {"a": 24.786, "b": 5.549, "c": 5.555}, "sites": [["Sr", "4a", 0, 0.2492, 0], ["Bi", "8b", 0.1997, 0.2211, 0.066], ["Nb", "8b", 0.0843, 0.2509, 0.4948], ["O", "4a", 0, 0.2973, 0.4644], ["O", "8b", 0.0683, 0.0212, 0.7407], ["O", "8b", 0.0855, 0.4705, 0.1941], ["O", "8b", 0.158, 0.1852, 0.4622], ["O", "8b", 0.2494, 0.4836, 0.2771]], "relaxed_in": "r²SCAN+D3", "starting_structure": "a calculated one from the Materials Project"}, "values": {"electronic_permittivity": 5.51, "static_permittivity": null, "refractive_index": 2.346, "birefringence": 0.034, "lowest_optical_vibration_at_Γ_in_cm⁻¹": 35, "highest_vibration_at_Γ_without_the_longitudinal_shift_in_cm⁻¹": 894, "highest_vibration_at_Γ_with_the_longitudinal_shift_in_cm⁻¹": 895}, "notes_on_the_results": {"notes": ["Electronic permittivity ε∞, with the ions held: 5.44 along a, 5.60 along b and 5.47 along c, with a mean of 5.51. Well below the gap and above the vibrations, the mean gives a refractive index of 2.346, and the birefringence is 0.034.", "Born charges in e, as means over directions, with their range over an element's sites: Sr +2.54, Bi +4.56, Nb +7.64, O −3.16 to −2.80.", "The static permittivity is too unsure to count as a result. It rests on a polar vibration so soft, at 35 cm⁻¹, that a small error in the forces would change it by more than a fifth. As calculated, the static permittivity would be 234 along a, 58.4 along b and 53.9 along c, with a mean of 115. The polar vibrations' mean frequency, weighted by what each adds and taken over inverse squares, is only roughly 42 cm⁻¹.", "Optical vibrations at Γ, without the longitudinal shift, run from 35 to 894 cm⁻¹, and number 81. The lowest one's kinetic energy is 57% Bi and 32% O, and the highest one's 99% O. With the field that a long polar wave brings, the highest frequency in any direction is 895 cm⁻¹."], "on_the_method": {"caveats": ["The static permittivity is too unsure to count as a result. It rests on a polar vibration so soft, at 35 cm⁻¹, that a small error in the forces would change it by more than a fifth."]}}, "run_times": {"this_calculation": ["Our DFT code, r²SCAN+D3 DFPT Γ-point phonons, permittivity and Born charges with their ground state (28 atoms, 48 k-points, further k-points of its own for the field's response): 8.2 min on 16 vCPUs (Intel Xeon).", "Our DFT code, r²SCAN+D3 DFPT Γ-point phonons with their ground state (28 atoms, 160 k-points): 4.7 min on 16 vCPUs (AMD EPYC).", "Together these used 3.4 vCPU-hours."]}}